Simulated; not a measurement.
{"formula": "Y2PtSi3", "space_group": "Fmmm", "property": "orbital make-up of the electronic states", "method": {"name": "r²SCAN, with Löwdin's projections of the states", "program": "our DFT code", "known_error": "In our tests on 61 crystals, our DFT code and VASP agreed within 0.05 eV on a centre and 1 point on a share nine times in ten, but another choice of orbitals often changes a share by 10 to 60% of itself, and typically moves a centre by 0.1 eV, or by 0.3 for an early metal's d and 0.7 for a metal's p."}, "notes": ["Our DFT code projects the states on free atoms' orbitals, made orthogonal by Löwdin's method, and our own script averages over energy, so counts and shares are approximate.", "A shell's centre is the mean energy of the middle 80% of its filled states, over all its element's atoms, and its marks are the means around their 10% and 90% points. Its count includes its share of the bonds, so a formally empty shell has one too.", "Energies are from the Fermi level, and states are counted down to −12 eV, or −17 for Y 4d and Si 3p. A shell may have gaps between its marks, so its centre is a mean and needn't be a level. Weight in a distant band can pull a mark far out, and the centre too.", "Densities of states are of both spins, and are converged to about 5%, except beside narrow peaks and in dips. Those at the Fermi level are averaged over about 0.1 eV, so beside a steep edge they take in its tail.", "The rest of the states lies in shells that aren't named, such as most elements' outer s, or in no orbital, as between the atoms. Most metals' empty p shells aren't projected on, so their neighbours' counts and shares take in part of that weight.", "The d shell of Y is wide enough to take in part of the neighbours' states, so its weight in the filled states and at the Fermi level can be too high.", "These states are calculated without spin–orbit coupling, which would split Pt 5d."], "values": {"filled_shells": {"Y 4d": {"electrons_per_atom": 2.1, "centre_eV": -2.74, "lower_mark_eV": -7.9, "upper_mark_eV": -0.3}, "Pt 5d": {"electrons_per_atom": 9.0, "centre_eV": -4.28, "lower_mark_eV": -6.0, "upper_mark_eV": -2.3}, "Si 3p": {"electrons_per_atom": 3.0, "centre_eV": -3.82, "lower_mark_eV": -7.7, "upper_mark_eV": -1.2}}, "states_at_the_fermi_level_per_eV_per_atom": 0.42, "mean_states_per_eV_per_atom_in_ranges_from_the_fermi_level": {"−1.5 to 0 eV": 0.38, "−0.3 to 0 eV": 0.38, "0 to 0.3 eV": 0.37, "0 to 1.5 eV": 0.29}, "shares_at_the_fermi_level_percent": {"Y 4d": 63, "Si 3p": 16, "Pt 5d": 8, "the rest": 13}, "states_at_the_fermi_level_per_eV_per_atom_of_its_element": {"Y 4d": 0.81, "Pt 5d": 0.2, "Si 3p": 0.14}}, "structure": {"cell": {"a": 8.089, "b": 8.248, "c": 14.034}, "sites": [["Y", "8f", 0.25, 0.25, 0.25], ["Y", "8h", 0, 0.2463, 0], ["Pt", "8i", 0, 0, 0.3331], ["Si", "8i", 0, 0, 0.1659], ["Si", "16n", 0.2499, 0, 0.0831]], "relaxed_in": "r²SCAN", "starting_structure": "a calculated one from the Alexandria database"}, "ground_state": {"method": "r²SCAN", "program": "our DFT code", "energy_above_hull_meV_per_atom": 0, "magnetic_order": "none"}, "notes_on_the_results": {"notes": ["Within 1.5 eV of the Fermi level the density of states, per eV and atom and averaged over about 0.1 eV, is highest (0.65) at the lower end of that range. Within 1.5 eV of the Fermi level it is lowest (0.15) at +1.15 eV."]}, "run_times": {"this_property": ["Our DFT code, r²SCAN single point with density of states (12 atoms, 7×7×7 k-mesh, 12×12×12 k-mesh for the density of states): 31 s on 16 vCPUs (AMD EPYC)."]}}